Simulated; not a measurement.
{"step": "cyclo[C(CH3)(SiCl)CHCHCHCH]* → (MeCp)* + SiCl*", "abbreviations": {"MeCp": "methylcyclopentadienyl, C6H7"}, "face": "PtSi(011)", "about": "Part of a network of reactions for the thermal atomic layer deposition of PtSi on itself. The slab was cut from the crystal at rev-vdW-DF2's lattice (a = 5.657, b = 3.626, c = 5.967 Å), and is 8.2 Å thick, with its lowest 50% of atoms held and Si outermost. In rev-vdW-DF2 it had the lowest surface energy of 37 endings of 9 low-index faces that aren't polar, each in its smallest cell, at chemical potentials midway between those of the film's equilibria with its two neighbouring solids. In rev-vdW-DF2's tests of this slab with Cl, CO and an adatom, a finer k-mesh than the energies' moved an energy of adsorption by up to 0.02 eV (1.4%), and more held layers by 0.11 eV (9.7%), where the percentages are of those energies' mean size.", "method": "Plane-wave PAW DFT in our DFT code. rev-vdW-DF2 made the structures and vibrations, from starts that learned potentials proposed, and r²SCAN+rVV10, optB88-vdW and RPBE are single points on those structures. optB88-vdW is close kin to rev-vdW-DF2, so their agreement shows little, and RPBE has no dispersion, so it binds large fragments too weakly. A star marks what is adsorbed. Each fragment is alone in its cell on a clean face, where a film that grows is crowded and rough. Energies are electronic, with no zero-point energy unless they say so. The slab is Pt48Si48, with its lowest 48 atoms held, in a cell of 1.58 nm² by 27.5 Å, with a dipole correction. Its k-mesh is 2×2 shifted for structures and 2×2 shifted for energies, which are extrapolated from a Gaussian smearing of 0.2 eV. Each energy had a search for lower electronic states. rev-vdW-DF2's also tested for a magnet, and the other methods have spin only where it found one. Wavenumbers are with the slab held still, so by the reduced mass the stretch of a bond to one of its atoms is too low, by up to about half where that atom is much the lighter. Reactants and products are each at their lowest found, and apart, from runs that aren't among those timed here. Atoms count as bonded within 1.22 times the sum of their covalent radii plus 0.1 Å, and hollows of different stacking aren't told apart.", "search": "The learned potential PET-MAD began 18 scans and 40 guesses with the bonds half made, and refined the lowest, which it also tried at 24 other places. Another learned potential climbed from 32 copies of the lowest tops. A second search began from a low pose of cyclo[C(CH3)(SiCl)CHCHCHCH]* that DFT had relaxed. DFT tried 4 of the lowest paths, and a lower one may exist. Moves between sites and conformers are taken to be faster than the step. One calculator jumped between all these structures, which is the likely cause of any warning on its trajectory's energy.", "known_errors": ["Against 15 barriers of small molecules on Ru, Rh, Ir and NiAl, derived from measurements (three are those of functionals that match molecular beams, one of them RPBE), the mean absolute error was 0.41 eV (46% of the mean size) in rev-vdW-DF2, 0.50 (55%) in r²SCAN+rVV10, 0.35 (39%) in optB88-vdW and 0.16 (18%) in RPBE. On average rev-vdW-DF2 put the 7 from the gas 0.56 eV (77%) too low, the 5 splittings on the surface 0.29 eV (31%) too low and the 3 recombinations 0.28 eV (22%) too high. In rev-vdW-DF2, 29 differences between them of over 0.2 eV (0.87 on average) were 58% off, and 86% had the right sign. So rev-vdW-DF2 missed our pass mark (0.2 eV and 25%, with differences under 50% off and 85% right in sign). RPBE met it. Trends between faces are barely tested. No measured case had a halogen, a precursor or a large ligand, or was on Mo or a silicide.", "A random 162 steps were searched again on PET-MAD alone, about three times as hard and from another seed. In rev-vdW-DF2 its top was over 0.1 eV lower (about 14% of a typical barrier) in 24, and that much higher in 11. Only 10 of the lower ones were converged saddles that lead to the products, and those were at most 0.5 eV lower.", "As a test of the program alone, VASP made r²SCAN+rVV10 single points on the same structures for 1099 steps of smaller fragments without spin. Its barriers differed from our DFT code's by a mean 0.004 eV (0.6% of their mean size), and by at most 0.03."], "outcome": "The top is a saddle that was converged on DFT's forces, with a negative curvature along its mode. DFT relaxations from its two sides gave the structures before and after it. Those could stop at 0.05 eV/Å, so either may be a shelf and no true minimum.", "top_above_the_reactants_eV": {"rev-vdW-DF2": 0.54, "r²SCAN+rVV10": 0.64, "optB88-vdW": 0.54, "RPBE": 0.5, "range": "0.14 eV, 25% of their mean size (0.10 eV without RPBE)"}, "reaction_energy_eV": {"rev-vdW-DF2": 0.03, "r²SCAN+rVV10": 0.06, "optB88-vdW": 0.12, "RPBE": -0.13, "range": "0.25 eV, of values near zero (0.09 eV without RPBE)", "signs": "differ, but only by RPBE's"}, "rates": {"about": "By transition-state theory, at kT/h over the highest in free energy of the top and the two sides, with no tunnelling, diffusion or count of equivalent paths. Where two fragments meet, a constant is per site, and is to be multiplied by both coverages. The adsorbate's atoms vibrate harmonically on a rigid slab, with imaginary modes and those under 50 cm⁻¹ raised to that, which understates the entropy of what is loosely bound.", "°C": [200, 300, 400], "forward": {"rev-vdW-DF2_zero_point_change_to_the_top_eV": -0.05, "rev-vdW-DF2_prefactor_over_the_top_at_300_°C_per_s": "2.0e+13", "log10_rate_constant_per_s": {"rev-vdW-DF2": [8.0, 9.0, 9.7], "r²SCAN+rVV10": [6.9, 8.1, 8.9], "optB88-vdW": [8.0, 9.0, 9.7], "RPBE": [8.4, 9.3, 10.0], "range": [1.5, 1.2, 1.1], "range_without_RPBE": [1.1, 0.9, 0.8]}}, "backward": {"rev-vdW-DF2_zero_point_change_to_the_top_eV": 0.0, "rev-vdW-DF2_prefactor_over_the_top_at_300_°C_per_s": "2.2e+12", "log10_rate_constant_per_s": {"rev-vdW-DF2": [7.0, 7.9, 8.6], "r²SCAN+rVV10": [6.2, 7.3, 8.1], "optB88-vdW": [7.9, 8.7, 9.2], "RPBE": [5.7, 6.9, 7.7], "range": [2.2, 1.8, 1.5], "range_without_RPBE": [1.7, 1.4, 1.1]}}}, "in_rev-vdW-DF2": {"apart": {"cyclo[C(CH3)(SiCl)CHCHCHCH]*": "Si to 1 Pt and 1 Si; C to 1 Si (×2)", "(MeCp)*": "C to 1 Si (×2); C to 1 Pt", "SiCl*": "Si to 2 Pt and 1 Si"}, "along_the_path": {"before": {"eV_against_the_top_on_the_structures_mesh": -0.53, "parting_C5–Si6_Å": 2.01, "bonded": "Si to 1 Pt and 1 Si; C to 1 Si (×2)"}, "top": {"eV_against_the_top_on_the_structures_mesh": 0.0, "parting_C5–Si6_Å": 2.87, "bonded": "Si to 2 Pt and 1 Si; C to 1 Si (×2)"}, "after": {"eV_against_the_top_on_the_structures_mesh": -0.13, "parting_C5–Si6_Å": 3.54, "bonded": "Si to 2 Pt and 1 Si; C to 1 Si (×2)"}}, "at_the_top": {"bonds_to_the_slab_Å": {"Si6–Si(s)": [2.44], "Si6–Pt(s)": [2.46, 2.6], "C12–Si(s)": [1.94], "C14–Si(s)": [2.02]}, "own_bonds_Å": {"C1–C5": 1.49, "Si6–Cl7": 2.12, "C5–C8": 1.42, "C8–C10": 1.37, "C10–C12": 1.49, "C5–C14": 1.48, "C12–C14": 1.56}, "bader_charge_e": -0.63, "bader_charges_e": {"C1": 0.03, "C5": -0.06, "Si6": 1.02, "Cl7": -0.74, "C8": -0.02, "C10": -0.04, "C12": -0.59, "C14": -0.49}, "work_function_eV": {"clean": 5.07, "with_it": 4.47}, "d_band_centre_of_the_bonded_atoms_when_clean_eV": -3.4, "largest_move_of_a_slab_atom_Å": 0.66, "wavenumbers_cm-1": "115i 64 77 95 104 152 169 193 207 244 278 293 345 390 459 575 606 639 738 775 856 878 910 954 975 993 1001 1020 1076 1134 1168 1246 1259 1360 1387 1419 1443 1459 2887 2906 2967 2968 3050 3094 3116", "structure_Å": "C1 0.00 0.00 3.67; H2 0.99 -0.21 4.08; H3 -0.73 -0.03 4.50; H4 -0.01 1.03 3.27; C5 -0.42 -1.00 2.64; Si6 1.78 -0.27 0.96; Cl7 2.96 0.74 2.41; C8 0.00 -2.36 2.57; H9 0.96 -2.72 2.93; C10 -0.98 -3.14 2.00; H11 -0.91 -4.22 1.83; C12 -2.19 -2.34 1.69; H13 -3.03 -2.62 2.36; C14 -1.74 -0.88 1.99; H15 -2.47 -0.31 2.59; Pt(s) 3.17 0.11 -1.20; Pt(s) 0.43 0.97 -0.68; Si(s) 2.96 -2.20 0.04; Si(s) -2.89 -2.58 -0.10; Si(s) -1.68 0.16 0.25"}}, "doubts": ["Some of these results are doubtful; see the notes after them."], "notes_on_the_results": {"doubts": ["cyclo[C(CH3)(SiCl)CHCHCHCH]* moves an atom of the slab by 0.77 Å, so it doesn't simply lie on the face as that was cut."]}, "run_times": ["a search for a fragment's poses with the learned potential PET-MAD (111 atoms): 871 s on 16 vCPUs (AMD EPYC).", "a search for a step's saddles with the learned potential PET-MAD, 2 runs (111 atoms): 1,633 to 2,134 s each on 16 vCPUs (AMD EPYC, Intel Xeon).", "rev-vdW-DF2 search for a saddle and its ends in our DFT code, with the learned potential PET-MAD choosing the steps, 3 runs (111 atoms): 601 to 3,047 s each on 16 vCPUs (AMD EPYC, Intel Xeon).", "rev-vdW-DF2 relaxation of a slab in our DFT code (96 atoms): 43 s on 16 vCPUs (AMD EPYC).", "rev-vdW-DF2 single point on a slab in our DFT code, with a search for lower electronic states, 3 runs (96 to 111 atoms): 36 to 668 s each on 16 vCPUs (AMD EPYC, Intel Xeon).", "r²SCAN+rVV10 single point on a slab in our DFT code, with a search for lower electronic states, 2 runs (96 to 111 atoms): 139 to 582 s each on 16 vCPUs (AMD EPYC, Intel Xeon).", "optB88-vdW single point on a slab in our DFT code, with a search for lower electronic states, 2 runs (96 to 111 atoms): 39 to 155 s each on 16 vCPUs (AMD EPYC, Intel Xeon).", "RPBE single point on a slab in our DFT code, with a search for lower electronic states, 2 runs (96 to 111 atoms): 25 to 129 s each on 16 vCPUs (AMD EPYC, Intel Xeon).", "searches for saddles and their ends with a learned potential, and not DFT (111 atoms): 56 s on one shared H100.", "rev-vdW-DF2 force constants of an adsorbate by finite differences in our DFT code, 3 runs (111 atoms): 1,137 to 2,384 s each on 16 vCPUs (AMD EPYC, Intel Xeon)."]}